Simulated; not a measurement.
{"formula": "As2Se3", "space_group": "C2/m", "property": "point defect", "of": {"defect": "Br on Se's site", "site": ["Se", "4i", 0.4665, 0, 0.7111]}, "method": {"name": "HSE06 supercell at one k-point, with the atoms relaxed from where r²SCAN+rVV10 left them after a search in PBEsol, and corrected for its size, with r²SCAN+rVV10's changes of energy in a larger supercell of 100 atoms", "program": "VASP 6.6.1, with our DFT code for the band gap and the permittivities, and pydefect 0.10.1 for the correction", "known_error": "Twenty donors' levels were 0.13 eV from measured ones on average, but the eight deeper than 0.1 eV were 0.3 off and the worst 1.2; those tests had no larger supercell and no relaxation in the hybrid."}, "notes": ["Only the nearest neighbours are listed, so longer bonds may be left out. An element's sites are numbered in the order in which the structure lists them.", "The remaining notes are on the crystal's structure and ground state.", "The measured crystal that matches it was made under high pressure, and may be only metastable at normal pressure.", "A real form can lie above another if it is made at high pressure or temperature. DFT can also misrank two forms, as r²SCAN puts rutile above anatase, and hcp Co above bcc."], "caution": "The crystal's structure or ground state is in some doubt; see the notes after the results.", "structure": {"cell": {"a": 13.679, "b": 3.734, "c": 9.503, "beta": 94.74}, "sites": [["As", "4i", 0.1154, 0, 0.4328], ["As", "4i", 0.2955, 0, 0.8623], ["Se", "4i", 0.1309, 0, 0.9661], ["Se", "4i", 0.2728, 0, 0.3346], ["Se", "4i", 0.4665, 0, 0.7111]], "relaxed_in": "r²SCAN+rVV10", "starting_structure": "a measured one from the Crystallography Open Database"}, "values": {"host_band_gap_eV": 1.01, "stable_charges": [1, -1], "transition_levels": [{"charges": "+1/-1", "above_valence_band_eV": 0.87, "below_conduction_band_eV": 0.13}]}, "ground_state": {"method": "r²SCAN+rVV10", "program": "our DFT code", "energy_above_hull_meV_per_atom": 14, "magnetic_order": "none"}, "notes_on_the_results": {"notes": ["Charges from +1 to −1 were calculated, in a supercell of 50 atoms whose images lie 9.5 Å apart. There, at one mean-value k-point, away from Γ, VASP relaxed 27 defect structures with PBEsol, and then, with r²SCAN+rVV10, the best at each charge that the defect held. A relaxation stops, often at its first step in the second functional, once it is predicted to gain under 4 meV more in the first or 8 meV in the second, and that gain is counted. One that runs out of steps may have up to 50 meV left. The size correction (after Kumagai and Oba) uses a static permittivity of 13 to 99 by axis. Each of three sites of Se had its own search through the charges. The numbers here are for the site Se3, on which the defect costs least in r²SCAN+rVV10, to within 0.05 eV, at a charge of −1.", "VASP then relaxed the perfect cell and two of the defect's structures in HSE06, on the same lattice but without dispersion forces. The perfect cell's atoms moved by up to 0.03 Å, which gained 0.11 eV, and the defect's structures were given the same moves beforehand. The valence-band top is the perfect cell's highest level, moved by r²SCAN's step from its k-point to the true top. The gap of 1.01 eV is HSE06's by our DFT code on r²SCAN's structure, less the 0.05 eV by which relaxing narrowed it at the cell's k-point.", "With r²SCAN+rVV10, VASP also relaxed the states that are stable or nearly so in a larger supercell, of 100 atoms whose images lie 13.7 Å apart, and corrected them likewise. That changed their energies by +0.04 eV at +1 and +0.16 eV at −1. HSE06 wasn't run in that cell, and its energies at those charges are given the same changes.", "As the Fermi level rises through the gap, the defect's charge goes from +1 to −1. (+1/−1) lies 0.87 eV above the valence-band top and 0.13 eV below the conduction-band bottom. It takes more than one electron at once (negative U), and there the charge 0 lies 0.13 eV higher by a hydrogen-like estimate.", "Counting from the valence-band top, the study from r²SCAN+rVV10's energies, in HSE06's gap of 1.06 eV on r²SCAN's structure, has (+1/−1) at 0.79 eV.", "At a charge of +1, it has 3 As at 2.68 to 3.09 Å, where Se had 3 As at 2.50 to 2.85 Å. At a charge of −1, it has 2 As at 2.55 to 3.06 Å, where Se had 3 As at 2.50 to 2.85 Å, and lies 0.5 Å off the site.", "The defect's own relaxation in HSE06 gained 0.03 eV at +1 and 0.05 eV at −1.", "The levels on the other sites are only for information, and are from r²SCAN+rVV10's energies in the first supercell, counted from HSE06's valence-band top. On Se1 it costs as much in mid-gap, and has (+1/−1) at 0.82 eV. On Se2 it costs 0.22 eV more in mid-gap, and has (+1/−1) at 0.61 eV.", "The remaining notes are on the crystal's structure and ground state.", "The crystal lies 14 meV per atom above another structure of this formula, a measured one (COD 9011471) in space group P2_1/c, whose strongest bonds, judged by their lengths, form layers.", "At its size, the gap in r²SCAN+rVV10 is typically 20 to 40% too narrow, by our tests, and can be under half the real one."]}, "run_times": {"this_property": ["Our DFT code, r²SCAN single point, 2 runs (10 atoms): 6 s (40 k-points) and 14 s (160 k-points) on 4 vCPUs (AMD EPYC).", "Our DFT code, r²SCAN single point with band energies, 2 runs (10 atoms, 108 k-points): 7 s (bands at 67 k-points) and 11 s (bands at 157 k-points) on 16 vCPUs (AMD EPYC).", "Our DFT code, r²SCAN single point with band energies, 5 runs (10 atoms): from 9 s (108 k-points, bands at 10 k-points) to 18 s (108 k-points, bands at 55 k-points) on 4 vCPUs (AMD EPYC), summing to 65 s.", "Our DFT code, HSE06 single point with band energies (10 atoms, 81 k-points, bands at 13 k-points): 4.7 min on 16 vCPUs (AMD EPYC).", "Our DFT code, r²SCAN DFPT Γ-point phonons, permittivity and Born charges with their ground state (10 atoms, 108 k-points, 450-point k-mesh for the density and further k-points of its own for the field's response): 3.0 min on 16 vCPUs (AMD EPYC).", "pydefect, finite-size charge corrections, 28 runs: 2 to 3 s each on 4 vCPUs, summing to 81 s.", "Its runs, timed or not, include those on the perfect crystal, and the semilocal search for the defect's structures."]}}